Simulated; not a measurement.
{"formula": "SrZnMn(PO4)2", "space_group": "P-1", "property": "Bader charges", "method": {"name": "r²SCAN+U (U = 1.7 eV on Mn), with Bader's analysis of the density", "program": "our DFT code", "known_error": "In our tests on over 100 crystals, our DFT code's and VASP's mean charges of an element differed by 0.01 e in the median, and by about 0.3 e at most, in perchlorates, where our DFT code's match a calculation with all the electrons."}, "notes": ["Sites are numbered by element in the order of the structure's list, and are given only where an element's atoms differ by 0.05 e or more.", "A Bader charge is not an oxidation state: in a salt it's usually smaller, and in an alloy it also counts how the atoms share the space.", "Our own script averages the atoms' charges, and gives any maximum of the density on a bond between two like atoms of a non-metal or metalloid to those atoms.", "The remaining notes are on the crystal's structure and ground state.", "In our tests on oxides of divalent Mn or Ni, the gap in r²SCAN with a U was mostly too narrow, by up to 1.8 eV.", "r²SCAN+U can choose the wrong magnetic order, or give one to a crystal that really has none."], "structure": {"cell": {"a": 5.463, "b": 6.906, "c": 9.427, "alpha": 110.5, "beta": 102.04, "gamma": 97.72}, "sites": [["Sr", "2i", 0.2395, 0.2988, 0.047], ["Zn", "2i", 0.0059, 0.1202, 0.3583], ["Mn", "2i", 0.3731, 0.6665, 0.4415], ["P", "2i", 0.164, 0.4831, 0.7021], ["P", "2i", 0.3909, 0.9176, 0.2236], ["O", "2i", 0.016, 0.2527, 0.5841], ["O", "2i", 0.0422, 0.3811, 0.3063], ["O", "2i", 0.2044, 0.9493, 0.0936], ["O", "2i", 0.2627, 0.5025, 0.8695], ["O", "2i", 0.3234, 0.6935, 0.22], ["O", "2i", 0.3289, 0.0311, 0.7839], ["O", "2i", 0.3582, 0.0732, 0.3836], ["O", "2i", 0.3867, 0.5554, 0.6405]], "relaxed_in": "r²SCAN+U (U = 1.7 eV on Mn)", "starting_structure": "a calculated one from the Materials Project"}, "values": {"mean_charges_e": {"Sr": 1.72, "Zn": 1.4, "Mn": 1.58, "P": 3.86, "O": -1.55}, "charges_of_unlike_sites_e": {"O1": -1.53, "O2": -1.54, "O3": -1.58, "O4": -1.58, "O5": -1.57, "O6": -1.53, "O7": -1.52, "O8": -1.58}, "mean_basin_volumes_Å3": {"Sr": 17.2, "Zn": 10.0, "Mn": 10.0, "P": 2.8, "O": 14.5}}, "ground_state": {"method": "r²SCAN+U", "program": "our DFT code", "energy_above_hull_meV_per_atom": 14, "magnetic_order": "antiferromagnetic"}, "run_times": {"this_property": ["Our DFT code, r²SCAN+U single point with Bader charges (52 atoms, 72 k-points, spin-polarised): 1.9 min on 16 vCPUs (AMD EPYC)."]}}